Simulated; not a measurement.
{"formula": "Mg4In3", "space_group": "Immm", "property": "plasma frequency and Fermi velocity", "method": {"name": "r²SCAN", "program": "The DFT code and BoltzTraP2 26.3.1", "known_error": "In our tests on 28 metals, its plasma frequencies missed the measured ones by 13% in the median and were mostly too high, most of all in the magnets Fe and FeSn, at 1.7 and 2.6 times the measured."}, "notes": ["BoltzTraP2 interpolated the bands from 4554 irreducible k-points. The sums over the Fermi surface are at 300 K, without spin–orbit coupling. The plasma frequency is Drude's, unscreened. All electrons are taken to have one mean free path λ, which isn't calculated. Correlations that make electrons heavier are left out."], "structure": {"cell": {"a": 3.234, "b": 4.399, "c": 22.286}, "sites": [["Mg", "4i", 0, 0, 0.2873], ["Mg", "4i", 0, 0, 0.4288], ["In", "2a", 0, 0, 0], ["In", "4i", 0, 0, 0.1464]], "relaxed_in": "r²SCAN", "starting_structure": "a calculated one from the Alexandria database"}, "values": {"plasma_frequency_eV": 8.03, "rms_fermi_velocity_1e5_m_per_s": 12.4, "resistivity_times_mean_free_path_1e-16_ohm_m2": 10.0, "lowest_plasma_frequency_eV": 7.49, "highest_plasma_frequency_eV": 8.53, "resistivity_times_mean_free_path_along_best_axis_1e-16_ohm_m2": 9.38, "resistivity_times_mean_free_path_along_worst_axis_1e-16_ohm_m2": 11.1}, "ground_state": {"method": "r²SCAN", "program": "dft", "energy_above_hull_meV_per_atom": 9, "magnetic_order": "none"}, "notes_on_the_results": {"notes": ["The plasma frequency is 8.53 eV along a, 8.05 along b and 7.49 along c, with a root mean square of 8.03. On their own k-mesh, these sums have 0.36 states per eV and atom at the Fermi level.", "The resistivity times λ is 9.38 × 10⁻¹⁶ Ω m² along a, 9.79 along b and 11.1 along c, with a harmonic mean of 10.0."]}, "run_times": {"this_property": ["r²SCAN single point with band energies (7 atoms, 288 k-points, bands at 120 k-points): 25 s on 4 vCPUs (AMD EPYC).", "r²SCAN single point with band energies, 8 runs (7 atoms, 288 k-points): from 10 s (bands at 229 k-points) to 33 s (bands at 2,277 k-points) on 16 vCPUs (AMD EPYC), summing to 2.6 min.", "BoltzTraP2, band interpolation and Boltzmann transport, 4 runs (7 atoms, 7 bands): from 13 s (229 irreducible k-points) to 26 s (1,533 irreducible k-points) on 4 vCPUs (AMD EPYC), summing to 67 s.", "BoltzTraP2, band interpolation and Boltzmann transport (7 atoms, 7 bands, 4,554 irreducible k-points): 72 s on 32 vCPUs (AMD EPYC).", "r²SCAN single point with band energies (7 atoms, 288 k-points, bands at 320 k-points): 13 s on 16 vCPUs (AMD EPYC).", "Together these used 90 vCPU-minutes."]}}